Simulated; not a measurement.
{"formula": "GeVO(PO4)", "space_group": "P-1", "property": "electronic permittivity and Born charges", "method": {"name": "HSE06 perturbation theory, with the ions held, on the structure from r²SCAN+U (U = 1 eV on V), in its magnetic order", "program": "dft", "known_error": "In our tests of HSE06 on 15 magnetic insulators, beside four in which it gave no value or didn't finish, the electronic permittivity was typically 6% from the measured one, and no crystal's mean error was much over 10%, except in two compounds of Eu, whose values were 20 and 51% too high."}, "notes": ["The indices and the reflectance, at normal incidence, hold well below the gap and above the vibrations, and the polarisability is by Clausius and Mossotti's relation. A single permittivity is a mean over directions, and the single index and the reflectance follow from the mean electronic permittivity. The principal indices are listed lowest first, and the birefringence is their spread.", "Tensors have x along a and y in the plane of a and b, and a Born tensor is that of the atom at its site's listed position, with a row for each direction of the field. An element's sites are numbered in the structure's order.", "The structure's stability wasn't tested in HSE06.", "The remaining notes are on the crystal's structure and ground state.", "In our tests on oxides, the gap in r²SCAN with a U missed measured ones by 0.5 eV on average, and was about as often too wide as too narrow.", "r²SCAN+U can choose the wrong magnetic order, or give one to a crystal that really has none."], "structure": {"cell": {"a": 5.238, "b": 6.529, "c": 6.826, "alpha": 112.48, "beta": 107.46, "gamma": 95.79}, "sites": [["Ge", "2i", 0.1555, 0.274, 0.0178], ["V", "2i", 0.3366, 0.8597, 0.7437], ["P", "2i", 0.3289, 0.3081, 0.6063], ["O", "2i", 0.0681, 0.2722, 0.4109], ["O", "2i", 0.274, 0.1689, 0.7372], ["O", "2i", 0.2782, 0.0208, 0.0372], ["O", "2i", 0.4369, 0.7585, 0.4727], ["O", "2i", 0.4216, 0.5654, 0.7828]], "relaxed_in": "r²SCAN+U (U = 1 eV on V)", "starting_structure": "a calculated one from the Open Quantum Materials Database"}, "values": {"electronic_permittivity": 3.67, "refractive_index": 1.91, "principal_refractive_indices": [1.864, 1.927, 1.952], "birefringence": 0.088, "reflectance_below_the_gap": 0.098, "electronic_polarisability_Å3_per_formula_unit": 11.2, "electronic_permittivity_tensor": [[3.8, -0.04, 0], [-0.04, 3.49, 0.06], [0, 0.06, 3.7]], "born_charges_e": [{"site": "Ge", "mean": 2.73, "tensor": [[3.11, -0.05, -0.19], [0.26, 2.59, -0.06], [-0.1, 0.1, 2.5]]}, {"site": "V", "mean": 3.63, "tensor": [[4.15, -0.13, -0.19], [-0.51, 2.79, 0.31], [0.22, 0.33, 3.96]]}, {"site": "P", "mean": 4.28, "tensor": [[3.92, 0.3, 0.44], [0.26, 4.21, 0.16], [-0.41, -0.31, 4.7]]}, {"site": "O1", "mean": -2.12, "tensor": [[-2.67, -0.14, -1.08], [-0.15, -1.15, 0.06], [-1.09, 0.23, -2.54]]}, {"site": "O2", "mean": -2.11, "tensor": [[-1.49, -0.22, 0.75], [-0.3, -2.56, 0.8], [1.0, 0.83, -2.27]]}, {"site": "O3", "mean": -2.29, "tensor": [[-2.64, 0.24, -0.07], [0.51, -2.24, -0.19], [-0.31, -0.24, -1.98]]}, {"site": "O4", "mean": -2.02, "tensor": [[-2.59, 0.12, 0.94], [0.12, -1.13, -0.16], [1.29, -0.07, -2.35]]}, {"site": "O5", "mean": -2.11, "tensor": [[-1.79, -0.12, -0.61], [-0.2, -2.5, -0.92], [-0.59, -0.86, -2.03]]}]}, "ground_state": {"method": "r²SCAN+U", "program": "dft", "energy_above_hull_meV_per_atom": 45, "magnetic_order": "antiferromagnetic"}, "run_times": {"this_property": ["HSE06 single point (32 atoms, 12 k-points, spin-polarised): 5.1 min on 16 vCPUs (AMD EPYC).", "HSE06 DFPT permittivity and Born charges with their ground state (32 atoms, 12 k-points, further k-points of its own for the field's response, spin-polarised): 12 min on 32 vCPUs (Intel Xeon).", "Together these used 7.7 vCPU-hours."]}}